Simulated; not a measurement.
{"material": "Im-3m W(100) on Pm-3m BaMoO₃(100)", "family": "joints between two conductors", "design": {"substrate": "BaMoO3", "film": "W", "fit": 1}, "method": "One abrupt interface between two stoichiometric slabs in vacuum, at 0 K, with the film strained to the substrate. Indices are on the axes of each space group's standard setting. Each crystal was relaxed beforehand in r²SCAN+rVV10 in VASP. The learned potential PET-MAD ranked its faces and endings, and with D3 chose the arrangement, and but for magnetic metals and some other magnets set the film's thinning and inner displacements and each slab's far face, which DFT holds as they are. r²SCAN+rVV10 in our DFT code (PAW, 480 eV, dipole correction) relaxed up to 6 Å on each side of the interface, and the same atoms of each slab alone, for up to three pairs of endings. The values are those of the pair with the highest work of separation less the cost of its two cuts, which is the potential's less what the bare slabs gain in DFT.", "check_against_measurements": {"summary": "The works were compared with published values for 30 pairs. The 6 pairs of solid elements, whose values rest on estimated surface energies, were 0.27 J/m² off (root mean square), but the 24 of a metal on a carbide, nitride or boride, mostly measured as liquid drops and then raised by 28% (the median by which the solid metals' calculated surface energies exceed their liquids' measured surface tensions), were 1.3 J/m² too high on average, and their differences hardly beat predicting none (1.15 against 1.26 J/m²). The work functions of 41 faces, nearly all of elements, were 0.31 eV off, and 0.11 eV too low on average. Works between other compounds, and the distance, are unchecked. About a fifth of the library was added after this comparison: most of its magnets, ordered alloys and semimetals, every crystal of over 24 atoms, and those with Pr, Nd or a noble gas.", "properties": {"work of separation": {"bar": "missed, with an error in a change of 1.18 J/m², against a bar of 0.45 and 1.44 for predicting no change", "least_change_taken_as_resolved": "1.45 J/m²"}, "contact potential": {"bar": "missed, with an error in a change of 0.41 eV, against a bar of 0.30 and 0.82 for predicting no change", "least_change_taken_as_resolved": "0.45 eV"}}}, "warnings": ["Nothing tests how far the two crystals would react in time, or whether this interface could be grown. Other faces, endings or oxygen contents can give very different values."], "substrate": {"formula": "BaMoO3", "space_group": "Pm-3m", "lattice_lengths_A": [4.03, 4.03, 4.03], "face": "(100)", "cells_in_the_ending": 1, "outer_planes_before_relaxing": "MoO₂, BaO at 2.0 Å", "on_the_relaxed_bare_face": "each element's outermost atom lies at a depth of 0.0 Å for O, 0.1 Å for Mo and 1.9 Å for Ba", "bare_work_function_eV": 3.26}, "film": {"formula": "W", "space_group": "Im-3m", "lattice_lengths_A": [3.159, 3.159, 3.159], "face": "(100)", "cells_in_the_ending": 1, "outer_planes_before_relaxing": "W, W at 1.6 Å", "note": "The lattice lengths are the unstrained crystal's, and the bare levels the strained film's.", "bare_work_function_eV": 4.47}, "fit": "8 cells of W(100) on 5 of BaMoO₃(100), with [011] along [012], in 81.2 Å² and 139 atoms; the film is strained by +0.9% and +0.9% in the plane and −0.5% along its normal", "values": {"work_of_separation_J_per_m2": 3.71, "shortest_distance_across_A": 2.06, "contact_potential_eV": 1.21}, "standard_errors": {}, "definitions": {"work_of_separation_J_per_m2": "The energy to part the interface into two relaxed slabs, with the film still strained.", "shortest_distance_across_A": "The shortest distance between an atom of the substrate and one of the film.", "contact_potential_eV": "The film's work function less the substrate's, on the bare faces that join."}, "search": ["the learned potential PET-MAD, with D3's dispersion, relaxed 32 placings of 2 pairs of endings, and has a work of separation of 3.69 J/m² for this one", "BaMoO₃ ends, before relaxing and in one cell of its face, in MoO₂, BaO at 2.0 Å"], "other_endings": [], "bonding": "shortest distance across 2.06 Å (W–O, the film's atom first); contacts within 1.17 times their covalent radii and 0.7 Å of both atoms' shortest: W–O 9.9 per nm² at 2.06–2.17 Å, W–Mo 6.2 per nm² at 2.43–3.12 Å", "structure": {"cell_A": [[4.03, 8.06, 0.0], [-8.06, 4.03, 0.0], [0.0, 0.0, 38.4]], "symbols": "Ba O Mo O O Ba O Mo O O Ba O Mo O O Ba O Mo O O Ba O Mo O O Ba O Mo O O Ba O Mo O O Ba O Mo O O Ba O Mo O O Ba O Mo O O Ba O Mo O O Ba O Mo O O Ba O Mo O O Ba O Mo O O Ba O Mo O O W W W W W W W W W W W W W W W W W W W W W W W W W W W W W W W W W W W W W W W W W W W W W W W W W W W W W W W W W W W W W W W W", "substrate_atoms": 75, "positions_from_the_learned_potential_A": [[-4.03, 4.03, 7.77], [-2.01, 6.04, 7.69], [-2.02, 6.04, 9.7], [-4.03, 6.04, 9.68], [-2.01, 4.03, 9.68], [-4.03, 4.03, 11.73], [-2.01, 6.05, 11.73], [-2.02, 6.06, 13.73], [-4.03, 6.05, 13.71], [-2.0, 4.03, 13.74], [-3.98, 4.04, 15.77], [-2.11, 6.07, 15.72], [-1.93, 5.97, 17.81], [-4.05, 5.95, 17.91], [-1.72, 3.99, 17.89], [-4.03, 8.06, 7.77], [-2.01, 10.07, 7.69], [-2.02, 10.07, 9.7], [-4.03, 10.07, 9.68], [-2.01, 8.06, 9.68], [-4.03, 8.06, 11.73], [-2.01, 10.08, 11.73], [-2.03, 10.07, 13.73], [-4.03, 10.07, 13.71], [-2.02, 8.06, 13.71], [-4.03, 8.06, 15.93], [-2.04, 9.98, 15.72], [-1.95, 10.19, 17.8], [-4.0, 10.16, 17.93], [-1.93, 8.04, 17.93], [-4.03, 12.09, 7.77], [-6.04, 6.04, 7.69], [-6.05, 6.04, 9.7], [0.0, 2.01, 9.68], [-6.04, 4.03, 9.68], [4.03, 8.06, 11.73], [-6.04, 6.05, 11.73], [-6.03, 6.05, 13.73], [0.0, 2.0, 13.74], [-6.04, 4.03, 13.76], [3.97, 8.05, 15.78], [-6.02, 6.14, 15.72], [-6.11, 5.96, 17.8], [-0.03, 1.73, 17.89], [-6.04, 4.04, 17.45], [0.0, 4.03, 7.77], [2.02, 6.04, 7.69], [2.01, 6.04, 9.7], [0.0, 6.04, 9.68], [-6.04, 8.06, 9.68], [-0.0, 4.03, 11.73], [2.02, 6.05, 11.73], [2.02, 6.03, 13.73], [0.0, 6.04, 13.76], [-6.04, 8.06, 13.71], [0.0, 3.97, 15.77], [2.11, 6.02, 15.72], [1.9, 6.11, 17.8], [-0.01, 6.04, 17.45], [1.93, 4.05, 17.91], [0.0, 8.06, 7.77], [-2.01, 2.01, 7.69], [-2.02, 2.01, 9.7], [0.0, 10.07, 9.68], [2.02, 8.06, 9.68], [-0.0, 8.06, 11.73], [-2.01, 2.02, 11.73], [-2.01, 2.01, 13.75], [-4.03, 2.02, 13.74], [2.01, 8.06, 13.74], [-0.01, 8.11, 15.77], [-2.01, 2.01, 15.81], [-2.01, 2.01, 18.16], [-3.99, 2.3, 17.88], [1.74, 8.09, 17.88], [-1.99, 2.01, 30.71], [-0.98, 4.03, 29.34], [-1.99, 2.01, 27.69], [-0.98, 4.03, 26.16], [-1.99, 2.01, 24.56], [-0.99, 4.02, 23.02], [-1.99, 2.01, 21.37], [-4.12, 2.86, 19.86], [0.03, 6.04, 30.71], [1.03, 8.06, 29.34], [0.02, 6.04, 27.69], [1.03, 8.06, 26.16], [0.02, 6.04, 24.57], [1.04, 8.06, 23.02], [0.03, 6.04, 21.44], [-1.89, 7.26, 19.91], [3.05, 7.05, 30.71], [0.03, 1.0, 29.34], [3.05, 7.05, 27.69], [0.02, 1.0, 26.16], [3.05, 7.05, 24.57], [0.02, 1.01, 23.02], [3.01, 7.07, 21.44], [1.17, 7.96, 19.86], [-6.02, 4.02, 30.71], [-5.01, 6.04, 29.34], [-6.02, 4.03, 27.69], [-5.01, 6.04, 26.16], [-6.02, 4.03, 24.57], [-5.02, 6.04, 23.04], [-6.02, 4.02, 21.44], [0.11, 1.14, 19.86], [1.04, 3.02, 30.71], [2.04, 5.03, 29.34], [1.03, 3.02, 27.69], [2.04, 5.03, 26.16], [1.03, 3.02, 24.57], [2.04, 5.03, 23.04], [1.01, 2.98, 21.43], [-1.13, 4.12, 19.86], [-4.0, 8.05, 30.71], [-3.0, 10.07, 29.34], [-4.01, 8.06, 27.69], [-3.0, 10.07, 26.16], [-4.01, 8.05, 24.57], [-3.0, 10.07, 23.04], [-4.01, 8.05, 21.41], [1.94, 4.83, 19.91], [-0.98, 9.06, 30.71], [-4.0, 3.02, 29.34], [-0.98, 9.06, 27.69], [-4.01, 3.02, 26.16], [-0.99, 9.06, 24.58], [-4.0, 3.01, 23.02], [-0.96, 9.1, 21.44], [-3.21, 10.17, 19.91], [-2.99, 5.03, 30.71], [-1.99, 7.05, 29.34], [-3.0, 5.03, 27.69], [-1.99, 7.05, 26.16], [-3.0, 5.03, 24.57], [-1.99, 7.05, 23.04], [-2.96, 5.01, 21.43], [-4.81, 5.93, 19.91]], "relaxed_positions_A": [[-4.03, 4.03, 7.77], [-2.01, 6.04, 7.69], [-2.02, 6.04, 9.7], [-4.03, 6.04, 9.68], [-2.01, 4.03, 9.68], [-4.03, 4.03, 11.73], [-2.01, 6.05, 11.73], [-2.02, 6.05, 13.72], [-4.03, 6.05, 13.69], [-2.0, 4.03, 13.72], [-3.99, 4.04, 15.8], [-2.11, 6.08, 15.69], [-1.96, 5.98, 17.85], [-4.05, 5.96, 17.91], [-1.76, 4.0, 17.89], [-4.03, 8.06, 7.77], [-2.01, 10.07, 7.69], [-2.02, 10.07, 9.7], [-4.03, 10.07, 9.68], [-2.01, 8.06, 9.68], [-4.03, 8.06, 11.73], [-2.01, 10.08, 11.73], [-2.02, 10.07, 13.72], [-4.03, 10.07, 13.69], [-2.02, 8.06, 13.69], [-4.03, 8.06, 15.91], [-2.05, 9.98, 15.69], [-1.95, 10.13, 17.85], [-4.0, 10.15, 17.91], [-1.93, 8.03, 17.91], [-4.03, 12.09, 7.77], [-6.04, 6.04, 7.69], [-6.05, 6.04, 9.7], [0.0, 2.01, 9.68], [-6.04, 4.03, 9.68], [4.03, 8.06, 11.73], [-6.04, 6.05, 11.73], [-6.04, 6.05, 13.72], [0.0, 2.0, 13.72], [-6.04, 4.03, 13.75], [3.99, 8.05, 15.8], [-6.0, 6.14, 15.69], [-6.1, 5.99, 17.85], [-0.02, 1.77, 17.9], [-6.04, 4.03, 17.44], [0.0, 4.03, 7.77], [2.02, 6.04, 7.69], [2.01, 6.04, 9.7], [0.0, 6.04, 9.68], [-6.04, 8.06, 9.68], [-0.0, 4.03, 11.73], [2.02, 6.05, 11.73], [2.02, 6.04, 13.72], [0.0, 6.04, 13.75], [-6.04, 8.06, 13.69], [0.01, 3.99, 15.8], [2.11, 6.0, 15.69], [1.96, 6.1, 17.85], [0.0, 6.04, 17.44], [1.94, 4.05, 17.91], [0.0, 8.06, 7.77], [-2.01, 2.01, 7.69], [-2.02, 2.01, 9.7], [0.0, 10.07, 9.68], [2.02, 8.06, 9.68], [-0.0, 8.06, 11.73], [-2.01, 2.02, 11.73], [-2.01, 2.01, 13.74], [-4.03, 2.02, 13.72], [2.01, 8.06, 13.72], [-0.01, 8.1, 15.8], [-2.01, 2.01, 15.74], [-2.01, 2.01, 18.24], [-4.0, 2.26, 17.89], [1.77, 8.08, 17.89], [-2.0, 2.01, 30.74], [-0.99, 4.03, 29.37], [-2.0, 2.01, 27.72], [-1.0, 4.03, 26.19], [-2.01, 2.01, 24.59], [-1.01, 4.01, 23.04], [-2.01, 2.01, 21.37], [-4.17, 2.84, 19.87], [0.02, 6.04, 30.74], [1.02, 8.06, 29.37], [0.01, 6.04, 27.72], [1.02, 8.06, 26.19], [0.01, 6.04, 24.6], [1.03, 8.07, 23.04], [0.01, 6.04, 21.46], [-1.88, 7.24, 19.93], [3.04, 7.05, 30.74], [0.01, 1.0, 29.37], [3.03, 7.05, 27.72], [0.01, 1.0, 26.19], [3.03, 7.05, 24.6], [-0.0, 1.01, 23.04], [2.98, 7.08, 21.48], [1.19, 7.9, 19.87], [-6.03, 4.02, 30.74], [-5.02, 6.04, 29.37], [-6.03, 4.03, 27.72], [-5.03, 6.04, 26.19], [-6.04, 4.03, 24.6], [-5.03, 6.04, 23.06], [-6.03, 4.03, 21.46], [0.16, 1.18, 19.87], [1.02, 3.02, 30.74], [2.03, 5.03, 29.37], [1.02, 3.02, 27.72], [2.02, 5.03, 26.19], [1.02, 3.02, 24.6], [2.02, 5.03, 23.06], [0.98, 2.97, 21.47], [-1.17, 4.17, 19.87], [-4.01, 8.05, 30.74], [-3.01, 10.07, 29.37], [-4.02, 8.06, 27.72], [-3.01, 10.07, 26.19], [-4.02, 8.06, 24.58], [-3.01, 10.07, 23.06], [-4.02, 8.05, 21.44], [1.9, 4.85, 19.93], [-0.99, 9.06, 30.74], [-4.02, 3.02, 29.37], [-1.0, 9.06, 27.72], [-4.02, 3.02, 26.19], [-1.0, 9.06, 24.6], [-4.01, 3.01, 23.04], [-0.96, 9.11, 21.48], [-3.2, 10.19, 19.93], [-3.01, 5.03, 30.74], [-2.0, 7.05, 29.37], [-3.01, 5.03, 27.72], [-2.01, 7.05, 26.19], [-3.01, 5.03, 24.6], [-2.0, 7.05, 23.06], [-2.97, 5.0, 21.48], [-4.84, 5.92, 19.93]], "largest_force_eV_per_A": 0.064}, "run_times": ["structure search with the learned potential PET-MAD and D3 (139 atoms): 265 s on 16 vCPUs (Intel Xeon).", "r²SCAN+rVV10 relaxation of a slab in our DFT code, 2 runs (75 to 139 atoms): 838 to 2,134 s each on 16 vCPUs (Intel Xeon).", "r²SCAN+rVV10 single point of a slab in our DFT code, 2 runs (75 to 139 atoms): 305 to 3,384 s each on 16 vCPUs (Intel Xeon).", "r²SCAN+rVV10 relaxation of a slab in our DFT code (64 atoms): 143 s on 16 vCPUs (Intel Xeon).", "r²SCAN+rVV10 single point of a slab in our DFT code (64 atoms): 73 s on 16 vCPUs (Intel Xeon)."]}